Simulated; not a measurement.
{"formula": "Sc3HfGa4", "space_group": "Pmma", "property": "Bader charges", "method": {"name": "r²SCAN, with Bader's analysis of the density", "program": "our DFT code", "known_error": "In our tests on over 100 crystals, our DFT code's and VASP's mean charges of an element differed by 0.01 e in the median, and by about 0.3 e at most, in perchlorates, where our DFT code's match a calculation with all the electrons."}, "notes": ["A Bader charge is not an oxidation state: in a salt it's usually smaller, and in an alloy it also counts how the atoms share the space.", "Our own script averages the atoms' charges, and gives any maximum of the density on a bond between two like atoms of a non-metal or metalloid to those atoms.", "Electrons between the atoms, as in an electride, count as an atom's unless the density has a maximum there.", "The values leave out spin–orbit coupling."], "caution": "The crystal's structure or ground state is in some doubt; see the notes after the results.", "values": {"mean_charges_e": {"Sc": 1.34, "Hf": 0.89, "Ga": -1.22}, "mean_basin_volumes_Å3": {"Sc": 12.1, "Hf": 17.9, "Ga": 23.3}}, "structure": {"cell": {"a": 9.642, "b": 6.176, "c": 4.953}, "sites": [["Sc", "2a", 0, 0, 0], ["Sc", "2e", 0.25, 0, 0.4028], ["Sc", "2f", 0.25, 0.5, 0.3982], ["Hf", "2b", 0, 0.5, 0], ["Ga", "4h", 0, 0.2517, 0.5], ["Ga", "4k", 0.25, 0.2531, 0.8897]], "relaxed_in": "r²SCAN", "starting_structure": "a calculated one from the Alexandria database"}, "ground_state": {"method": "r²SCAN", "program": "our DFT code", "energy_above_hull_meV_per_atom": 113, "magnetic_order": "antiferromagnetic"}, "notes_on_the_results": {"notes": ["The remaining notes are on the crystal's structure and ground state.", "DFT often gives a metal weak moments that the real one lacks, so this one's may not be real."]}, "run_times": {"this_property": ["Our DFT code, r²SCAN single point with Bader charges (32 atoms, 160 k-points, spin-polarised): 5.2 min on 16 vCPUs (Intel Xeon)."]}}